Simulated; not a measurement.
{"formula": "CdInPSe", "space_group": "R3m", "property": "effective masses", "method": {"name": "r²SCAN+rVV10 without spin–orbit coupling or phonons, as the bare bands' conductivity masses, averaged over each edge's carriers at 300 K", "program": "The DFT code and BoltzTraP2 26.3.1", "known_error": "In our tests against HSE06 with spin–orbit coupling, r²SCAN's mean masses were 8% off for the electrons of 12 semiconductors and 13% off for the holes of nine, which were mostly too light."}, "notes": ["A carrier's mass is the harmonic mean over directions.", "The distance to the next band is the least at one k-point, among the states within 0.1 eV of the edge.", "Spin–orbit coupling on its heavy atoms can change the masses markedly.", "Spin–orbit coupling splits a degenerate valence top, and can make the holes' density-of-states mass lighter."], "caution": "The crystal's structure or ground state is in some doubt; see the notes after the results.", "structure": {"cell": {"a": 4.211, "c": 20.956}, "sites": [["Cd", "3a", 0, 0, 0], ["In", "3a", 0, 0, 0.4902], ["P", "3a", 0, 0, 0.1206], ["Se", "3a", 0, 0, 0.6164]], "relaxed_in": "r²SCAN+rVV10", "starting_structure": "a calculated one, made by putting other elements into a structure from the Materials Project or the Crystallography Open Database and relaxing it with the learned potential PET-OMat"}, "values": {"electron_mass_mₑ": 0.087, "electron_masses_by_direction_mₑ": {"in the ab plane": 0.085, "along c": 0.094}, "electron_density_of_states_mass_mₑ": 0.082, "effective_density_of_conduction_states_at_300_K_per_cm3": 5.9e+17, "conduction_bottom_at": "Γ", "distance_to_the_next_conduction_band_eV": 1.26, "hole_mass_mₑ": 0.54, "hole_masses_by_direction_mₑ": {"in the ab plane": 0.43, "along c": 1.1}, "hole_density_of_states_mass_mₑ": 1.2, "effective_density_of_valence_states_at_300_K_per_cm3": 3.5e+19, "valence_top_at": "Γ", "distance_to_the_next_valence_band_eV": 0.0}, "ground_state": {"method": "r²SCAN+rVV10", "program": "dft", "energy_above_hull_meV_per_atom": 18, "magnetic_order": "none"}, "notes_on_the_results": {"notes": ["Two bands meet at the valence top.", "The remaining notes are on the crystal's structure and ground state.", "At its size, the gap in r²SCAN+rVV10 is typically 20 to 40% too narrow, by our tests, and can be under half the real one."]}, "run_times": {"this_property": ["r²SCAN+rVV10 single point with band energies, 7 runs (4 atoms, 242 k-points): from 7 s (bands at 1 k-point) to 26 s (bands at 320 k-points) on 4 vCPUs, summing to 2.2 min.", "BoltzTraP2, band interpolation and Boltzmann transport (4 atoms, 4 bands, 705 irreducible k-points): 31 s on 4 vCPUs (Intel Xeon).", "Together these used 11 vCPU-minutes."]}}